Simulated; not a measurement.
{"formula": "Zr6C3O2", "space_group": "C2/m", "property": "a calculation that gave no result", "of": {"calculation": "a search for hops corrected by DFT", "settings": {"ion": "O", "by": "interstitial", "directions": 3}}, "method": {"name": "a search for hops corrected by DFT, for the crystal as relaxed in r²SCAN", "program": "UPET 0.3.1, and the DFT code"}, "structure": {"cell": {"a": 5.715, "b": 9.884, "c": 5.693, "beta": 109.53}, "sites": [["Zr", "4i", 0.2482, 0, 0.7676], ["Zr", "8j", 0.2426, 0.1708, 0.2394], ["C", "2a", 0, 0, 0], ["C", "4g", 0, 0.3332, 0], ["O", "4h", 0, 0.1653, 0.5]], "relaxed_in": "r²SCAN", "starting_structure": "a calculated one from the Alexandria database"}, "ground_state": {"method": "r²SCAN", "program": "dft", "energy_above_hull_meV_per_atom": 0, "magnetic_order": "none"}, "notes_on_the_results": {"notes": ["No barrier is given for interstitial O in all three directions, since DFT didn't settle the saddle in 10 steps from the learned potential's structure. The search ran in the learned potential PET-MAD, in a supercell of 55 atoms that repeats every 9.3 Å, with the crystal's lattice held. The interstitial is neutral, since the crystal is a metal. As the potential relaxes it in this supercell, without DFT, the interstitial can rest in several forms. Form A is at (0.50, 0.00, 0.50), with 6 Zr at 2.40 Å, 6 C at 3.30 Å and 6 O at 3.28 Å. Form B, which is 2.24 eV higher, is at (0.18, 0.00, 0.41), with 4 Zr at 2.03 to 2.23 Å, 1 C at 2.43 Å and 2 O at 2.40 Å. Form C, which is 2.25 eV higher, is at (0.39, 0.14, 0.60), with 4 Zr at 2.02 to 2.24 Å, 1 C at 2.43 Å and 2 O at 2.40 Å. Form D, which is 5.12 eV higher, is at (0.38, 0.33, 0.15), with 4 Zr at 2.03 Å, 3 C at 2.30 Å and 1 O at 2.23 Å. Form E, which is 6.01 eV higher, is at (0.43, 0.40, 0.10), with 1 C at 1.42 Å and 3 Zr at 2.02 to 2.06 Å. Energies are counted from the interstitial's lowest form, and the potential's values, in the same supercell, are in brackets. Those values, all of the potential's other figures below and the lengths of the hops come from structures that the potential relaxed and DFT didn't. The interstitial's hops calculated in r²SCAN are one from form E to form E, of 2.50 Å, with its saddle at 6.64 eV (6.53); one from form B to form E, of 2.07 Å, at 12.18 eV (5.99). DFT's steps broke off before they had settled the saddle at 12.18 eV, so that energy is only the last step's, and is no result. The potential's own energies, on structures that it relaxed and DFT didn't, give 6.53 eV in this supercell. DFT has no energy for the saddle that limits the path, so none of its figures counts as a value. In the supercell the potential has 3.47 eV for the saddle that limits its own easiest path, and on the same structures, with no atom moved, a second potential, PET-OMat, has 3.42 eV."]}, "run_times": {"this_calculation": ["The learned potential PET-MAD, relaxations and nudged elastic bands for an interstitial's hops, then single points of the smaller cell in PET-OMat (56 atoms, at least 26 paths, minima and saddles relaxed again with 276 atoms): 2.6 h on 16 vCPUs (AMD EPYC).", "The learned potential PET-MAD, finite-difference Hessian to precondition DFT's steps, 3 runs (56 atoms): 45 to 58 s each on 4 vCPUs (AMD EPYC), summing to 2.6 min.", "r²SCAN single point, 18 runs (56 atoms, 75 k-points): 31 to 94 s each on 16 vCPUs (AMD EPYC), summing to 24 min.", "Together these used 49 vCPU-hours."]}}